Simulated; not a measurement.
{"formula": "Zn3B7O13Cl", "space_group": "F-43c", "property": "band gap", "method": {"name": "HSE06, without phonons or spin–orbit coupling, but for the values that name the coupling", "program": "dft"}, "caution": "The crystal's structure or ground state is in some doubt; see the notes after the results.", "structure": {"cell": {"a": 12.034}, "sites": [["Zn", "24c", 0, 0.25, 0.25], ["B", "24d", 0.25, 0, 0], ["B", "32e", 0.0806, 0.0806, 0.0806], ["O", "8a", 0, 0, 0], ["O", "96h", 0.0193, 0.0979, 0.1805], ["Cl", "8b", 0.25, 0.25, 0.25]], "relaxed_in": "r²SCAN", "starting_structure": "a calculated one from the Materials Cloud three-dimensional crystals database, as copied in the data set Massive Atomic Diversity"}, "values": {"band_gap_eV": 6.82, "gap_type": "indirect, but nearly direct", "valence_top_at": "X", "conduction_bottom_at": "Γ", "least_direct_gap_eV": 6.85, "least_direct_gap_at": "Γ", "band_gap_with_spin_orbit_eV": 6.82}, "ground_state": {"method": "r²SCAN", "program": "dft", "energy_above_hull_meV_per_atom": 16, "band_gap_eV": 5.66, "magnetic_order": "none"}, "notes_on_the_results": {"notes": ["Spin–orbit coupling doesn't change the gap in r²SCAN on this structure, and so is taken not to change HSE06's.", "The remaining notes are on the crystal's structure and ground state.", "The crystal lies 16 meV per atom above another structure of this formula, one from the Materials Project in space group R3c."], "on_the_method": {"known_error": "In our tests on 19 crystals other than halides to which it gave over 6 eV, HSE06 missed the measured gap, mostly an edge of absorption, by 0.65 eV on average, and was usually too narrow."}}, "run_times": {"this_property": ["HSE06 single point with band energies (48 atoms, 16 k-points, bands at 2 k-points): 45 s on 16 vCPUs (AMD EPYC).", "r²SCAN+SOC single point with band energies (48 atoms, 3×3×3 k-mesh, with a search for the band edges over many further k-points): 71 s on 16 vCPUs (AMD EPYC).", "Together these used 31 vCPU-minutes.", "Of these, the runs added for a study of the band edges with spin–orbit coupling (methods run: r²SCAN+SOC) used 19 vCPU-minutes.", "A calculation may also rest on runs that weren't added for it."]}}